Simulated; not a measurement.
{"formula": "Gd0.75La1.25Sn2O7", "space_group": "Fd-3m", "property": "random alloy", "of": {"alloy": "(Gd1-xLax)2Sn2O7", "x": 0.625}, "method": {"name": "r²SCAN on a special quasirandom cell of 88 atoms, at 0 K and without the entropy of mixing; the gap is HSE06's without spin–orbit coupling, from that cell's highest filled level to its lowest empty one", "program": "The DFT code, and icet 4.0 for the arrangement", "known_error": "In our tests on crystals other than halides to which it gave 4 to 6 eV, HSE06 missed 14 measured band gaps by 0.4 eV on average, nearly always too narrow, and 28 edges of absorption by as much, either way."}, "notes": ["The gap is that of one small arrangement, whose outermost levels may lie on a few atoms, so it can differ in a larger cell.", "In our tests two codes' mixing energies differed by up to 1.3 meV per atom, which here would be 0.03 eV in the interaction parameter.", "r²SCAN can choose the wrong magnetic order for an end member, or give one to a crystal that really has none.", "The distances are means over each shared site's 8 nearest atoms."], "structure": {"origin_choice": 2, "cell": {"a": 10.634}, "sites": [[{"Gd": 0.375, "La": 0.625}, "16c", 0, 0, 0], ["Sn", "16d", 0.5, 0.5, 0.5], ["O", "8a", 0.125, 0.125, 0.125], ["O", "48f", 0.4181, 0.125, 0.125]], "relaxed_in": "r²SCAN", "starting_structure": "one between the relaxed Gd2Sn2O7 and La2Sn2O7, both begun in the structure of Gd2Sn2O7, which is a calculated one from the Materials Project"}, "values": {"band_gap_eV": 4.46, "mixing_energy_meV_per_atom": 1.0, "interaction_parameter_eV_per_shared_site": 0.024, "formation_energy_eV_per_atom": -2.808, "net_spin_moment_μB_per_atom": 0.0, "mean_sizes_of_spin_moments_in_atomic_spheres_μB": {"Gd": 6.84}, "density_g_per_cm3": 7.08, "volume_Å3_per_atom": 13.67, "volume_above_vegards_law_percent": 0.0, "mean_nearest_neighbour_distances_Å": {"Gd–O": 2.48, "La–O": 2.55}}, "ground_state": {"method": "r²SCAN", "program": "dft", "energy_above_hull_meV_per_atom": 1}, "notes_on_the_results": {"notes": ["The cell's spins were started in the antiferromagnetic order that was found for Gd2Sn2O7. No other start was tried, so a lower state may exist, and a real alloy's spins may be disordered. The mixing energy is taken from each end member's own lowest state, which for La2Sn2O7 has no moments.", "The search for the arrangement kept half of the La atoms on the sites of each direction of spin, as a random alloy has them on average.", "The structure is the supercell's average, in Gd2Sn2O7's symmetry, and the atoms lie up to 0.11 Å from its sites. A learned potential took the relaxation's first steps, and DFT finished it.", "The formation energy is relative to ferromagnetic hcp Gd, double hcp La, grey Sn and O₂ molecules."]}, "run_times": {"this_property": ["r²SCAN single point, 8 runs (22 atoms, spin-polarised): from 6 s (3×3×3 k-mesh, light settings) to 40 s (5×5×5 k-mesh) on 4 vCPUs, summing to 2.2 min.", "r²SCAN single point, 3 runs (spin-polarised): from 14 s (44 atoms, 32 k-points, light settings) to 4.1 min (88 atoms, 36 k-points) on 16 vCPUs, summing to 4.6 min.", "r²SCAN relaxation (22 atoms, 3×3×3 k-mesh, spin-polarised, 5 steps): 15 s on 4 vCPUs (Intel Xeon 6975P-C).", "r²SCAN relaxation (88 atoms, 12 k-points, spin-polarised, 5 steps): 5.7 min on 16 vCPUs (Intel Xeon).", "r²SCAN single point with band energies (22 atoms, 5×5×5 k-mesh, bands at 51 k-points, spin-polarised): 4 s on one H100 GPU.", "r²SCAN single point with band energies, 2 runs (22 atoms, spin-polarised): 25 s (3×3×3 k-mesh, bands at 10 k-points) and 68 s (5×5×5 k-mesh, bands at 4 k-points) on 4 vCPUs (Intel Xeon).", "r²SCAN single point with band energies, 2 runs (88 atoms, 36 k-points, spin-polarised): 5.0 min (bands at 7 k-points) and 8.1 min (bands at 36 k-points) on 16 vCPUs (Intel Xeon).", "r²SCAN+SOC single point with band energies (22 atoms, 3×3×3 k-mesh, bands at 10 k-points): 99 s on 16 vCPUs (AMD EPYC).", "The learned potential PET-MAD, first guess at the structure, which DFT may not use (22 atoms): 12 s on 4 vCPUs (AMD EPYC).", "r²SCAN single point, 2 runs (22 atoms): 10 s (3×3×3 k-mesh, spin-polarised) and 11 s (5×5×5 k-mesh) on 4 vCPUs (AMD EPYC).", "r²SCAN relaxation (22 atoms, 3×3×3 k-mesh, 4 steps): 9 s on 4 vCPUs (AMD EPYC).", "r²SCAN single point with band energies, 2 runs (22 atoms, 3×3×3 k-mesh): 7 s (bands at 2 k-points) and 16 s (bands at 20 k-points) on 4 vCPUs (AMD EPYC).", "The learned potential PET-OMat, relaxations of the shaken end members, with the choice of their supercell (88 atoms): 32 s on 4 vCPUs (AMD EPYC).", "icet and the learned potential PET-OMat, search for a special quasirandom structure, and its relaxation to start DFT from, 2 runs (88 atoms): 30 to 32 s each on 4 vCPUs (AMD EPYC).", "HSE06 single point (88 atoms, 8 k-points, spin-polarised): 3.9 min on 32 vCPUs (Intel Xeon).", "Together these used 9.2 vCPU-hours and 4 s of an H100.", "Of these, the runs added for a random alloy's supercell (methods run: r²SCAN, a learned potential, HSE06) used 8.7 vCPU-hours and 4 s of an H100.", "A calculation may also rest on runs that weren't added for it.", "Its runs, timed or not, include those on its pure end members."]}}